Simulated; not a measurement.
{"formula": "CsNiAsF6", "space_group": "C2", "property": "relaxed structure and formation energy", "method": {"name": "r²SCAN+U (U = 2.4 eV on Ni)", "program": "dft", "known_error": "On oxides and halides with a U in our tests, it missed measured formation enthalpies by 0.03 eV per atom and volumes by 1% on average. Its competing phases and elements may have used any of our builds. Put on one zero, their energies agreed within 0.13 meV per atom in nine of ten, but about one magnetic run in fifty ended in another state."}, "notes": ["A learned potential took the relaxation's first steps, and DFT finished it. No distortion of lower symmetry was looked for, except any that an order of spins or orbitals brings, so the crystal may be unstable against one.", "The hull is built from a list of measured and predicted phases of these elements, in the same method. Most of those were relaxed by a learned potential and then loosely by DFT, which in a few left the potential's cell as it was.", "The energies of the metals with a U, and of O₂, F₂ and Cl₂, each have a shift that is fitted to measured formation enthalpies.", "In our tests on fluorides of Cr and Co, the method favoured the metal's higher valence by about 0.2 eV per metal atom, which bears on the energy above the hull.", "A label such as F1 counts that element's sites, in the structure's order.", "The formation energy is relative to bcc Cs, Ni's fitted energy, black As (not its usual form) and F₂'s fitted energy.", "Our list of phases has no other structure of this formula, so none was compared.", "In our tests on five chlorides and bromides, the gap in r²SCAN with a U was up to 1.5 eV too narrow. We have tested no fluoride, whose gap may be several eV too narrow.", "r²SCAN+U can choose the wrong magnetic order, or give one to a crystal that really has none."], "caution": "Some of these results are doubtful; see the notes after them.", "structure": {"cell": {"a": 5.928, "b": 8.567, "c": 6.44, "beta": 92.85}, "sites": [["Cs", "2a", 0, 0, 0], ["Ni", "2b", 0, 0.6888, 0.5], ["As", "2b", 0, 0.3208, 0.5], ["F", "4c", 0.1195, 0.4853, 0.6556], ["F", "4c", 0.2188, 0.8333, 0.6622], ["F", "4c", 0.2809, 0.2009, 0.7138]], "relaxed_in": "r²SCAN+U (U = 2.4 eV on Ni)", "before_relaxation": {"source": "a calculated one from the Alexandria database", "space_group": "C2", "cell": {"a": 5.788, "b": 9.17, "c": 6.452, "beta": 91.97}, "sites": [["Cs", "2a", 0, 0, 0], ["Ni", "2b", 0, 0.6749, 0.5], ["As", "2b", 0, 0.3264, 0.5], ["F", "4c", 0.1244, 0.4925, 0.6628], ["F", "4c", 0.2052, 0.8143, 0.6741], ["F", "4c", 0.2381, 0.192, 0.6935]]}}, "values": {"formation_energy_eV_per_atom": -2.375, "energy_above_hull_meV_per_atom": 124, "band_gap_eV": 4.02, "gap_is_direct": true, "least_direct_gap_eV": 4.02, "density_g_per_cm3": 3.87, "volume_Å3_per_atom": 18.15, "magnetic_order": "ferromagnetic", "kind_of_order_is_decided_in_this_method": false, "net_moment_μB_per_formula_unit": 2.0, "dimensions_of_bonding": 3, "is_polar": true, "nearest_neighbours_Å": {"As–F": 1.85, "Ni–F": 1.94, "Cs–F": 2.96}, "neighbours": {"Cs": "8 F at 2.96 to 3.38 Å [2 more F at 3.91 Å]", "Ni": "6 F (2 at 1.94, 2 at 2.04 and 2 at 2.12 Å) [NiF₆ octahedron, angles 69 to 105°]", "As": "4 F (2 at 1.85 and 2 at 2.01 Å)", "F1": "1 As at 1.85 Å, 1 Ni at 2.12 Å (As–F–Ni 105°) and 1 Cs at 3.09 Å", "F2": "1 As at 2.01 Å, 1 Ni at 2.04 Å (As–F–Ni 103°) and 1 Cs at 2.96 Å", "F3": "1 Ni at 1.94 Å and 2 Cs at 3.07 and 3.38 Å"}, "lowest_mixture_of_other_formulas": [{"formula": "CsAsF4", "space_group": "P2_1", "share_of_atoms": 0.667, "formation_energy_eV_per_atom": -2.595, "structure_is_from": "the Materials Project"}, {"formula": "NiF2", "space_group": "P4_2/mnm", "share_of_atoms": 0.333, "formation_energy_eV_per_atom": -2.309, "structure_is_from": "the Materials Project"}], "energy_above_that_mixture_meV_per_atom": 124}, "notes_on_the_results": {"notes": ["Another state ties with parallel spins, which are shown by convention.", "The lowest orders that were compared lie within 1 meV per magnetic atom of each other, so in this method the crystal would order only below about 10 K, if at all, unless other pairs of spins couple more strongly.", "Through its 6 F, Ni shares an edge with 1 As, and corners with 2 As. Through its 4 F, As shares an edge with 1 Ni, and corners with 2 Ni. That count leaves out Cs.", "The magnetic order is undecided, since the lowest states are too close to rank with confidence.", "The gap depends on the order: in r²SCAN+U and on the same k-points, another state, with opposed spins and no net moment, has a gap that is 0.06 eV wider.", "Occupations of the d shells' natural orbitals, out of 1 for each spin, with U = 2.4 eV on Ni: Ni, majority 1.00 × 4, 0.99 and minority 1.00 × 3, 0.12, 0.07.", "The band gap is direct, at the zone-boundary point k = (0, 1, 0.5). Both edges of the gap belong to the minority spin. Here k is in the reciprocal axes of the conventional cell."]}, "run_times": {"relaxation_and_ground_state": ["The learned potential PET-OMat, first guess at the structure, which DFT may not use (9 atoms): 10 s on 4 vCPUs (Intel Xeon).", "r²SCAN+U single point, 11 runs: from 8 s (9 atoms, 45 k-points, light settings) to 30 s (18 atoms, 24 k-points, spin-polarised, light settings) on 4 vCPUs (Intel Xeon), summing to 3.6 min.", "r²SCAN+U single point, 2 runs (spin-polarised): 20 s (9 atoms, 240 k-points) and 33 s (18 atoms, 120 k-points) on 16 vCPUs (Intel Xeon).", "r²SCAN+U relaxation (9 atoms, 60 k-points, spin-polarised, 10 steps): 10 s on 16 vCPUs (AMD EPYC).", "r²SCAN+U single point with band energies, 2 runs (9 atoms, 240 k-points, spin-polarised): 23 s (bands at 28 k-points) and 53 s (bands at 135 k-points) on 16 vCPUs (Intel Xeon).", "Together these used 52 vCPU-minutes."]}}